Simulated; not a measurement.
{"material": "amorphous Ge₃₈Ga₃₀Te₃₂", "family": "selector and phase-change alloys", "design": {"base": "Te", "second": "Ge", "second_percent": 38, "third": "Ga", "third_percent": 30, "fourth": null, "fourth_percent": 0}, "nominal_atomic_percent": {"Ga": 30.0, "Ge": 38.0, "Te": 32.0}, "method": "One cell of this glass, which learned potentials quenched from the melt and DFT then relaxed. One cell's values scatter about the glass's. The melts were cooled under a load, which was chosen to bring six trial glasses near their measured densities. So fast a quench leaves more disorder than a real glass has, and the composition may really crystallise or unmix. The cells were relaxed in r²SCAN+rVV10 at one k-point, without spin, first by VASP and then more tightly by our DFT code, which moved this cell's atoms by up to 0.03 Å. The density, the neighbours, the spectrum and HSE06's levels are our DFT code's, of the cells as it left them. The moduli, the formation energy and any dielectric constant are VASP's, of the cells as VASP had left them. A cell counts as relaxed if no force is over 0.15 eV/Å. A learned potential proposes how the ions follow a strain or a field, and directions in which it slides are pinned. That can leave one cell's modulus a fifth too high. The moduli are Voigt's averages, an upper bound. Neighbours are counted within 0.4 Å of the sum of their covalent radii but not across four-membered rings, and their means are over the atoms. The mean bond length averages each kind of bond's median. The formation energy is from the elements' crystals and molecules, whose runs had their own cutoff and k-meshes, with no correction. The electrons' responses are plain r²SCAN's. The spectrum is our DFT code's, of independent electrons on a 2×2×2 mesh, with the empty bands raised by HSE06's shift. Tauc's line is fitted where α is 100,000 to 400,000 per cm. The index is at 1550 nm, from that spectrum alone. The index leaves out the defects' absorption, below the Tauc gap or under 0.25 eV in r²SCAN. A nearly gapless cell's index can be a fifth from the others'. In plain r²SCAN this cell's gap is 0.31 eV at Γ, but it has none on the spectrum's mesh, so a gap at Γ overstates its band gap.", "check_against_measurements": {"summary": "Against measurements on chalcogenide films and glasses, this method's mean error, and its root-mean-square error in a change, were: density 3% low and 4% (32 cases, and 1 with no value); Young's modulus 14% low and 20% (32 cases); index 7% high and 11% (18 cases); dielectric constant κ 4% high and 24% (8 cases, and 2 with no value); Tauc gap 22% low and 29% (27 cases). Over amorphous materials of all sorts, they were 1% high and 2% for 50 bond lengths, and 1% high and 13% for 53 coordination numbers. Between like materials the Tauc gap did no better than predicting no change. There were too few cases to judge dielectric constant κ. No formation energy or thermal conductivity was compared. The check didn't have our DFT code's relaxation, spectra and levels, so the errors with those are untested.", "properties": {"density": {"bar": "met", "least_change_taken_as_resolved": "10%"}, "Young's modulus": {"bar": "missed, with an error in a change of 20%, against a bar of 13% and 44% for predicting no change", "least_change_taken_as_resolved": "22%"}, "refractive index": {"bar": "missed, with an error in a change of 11%, against a bar of 3.5% and 22% for predicting no change", "least_change_taken_as_resolved": "13%"}, "mean bond length": {"bar": "missed, with an error in a change of 2.7% among films, against a bar of 2% and 22% for predicting no change", "least_change_taken_as_resolved": "4%"}, "mean coordination number": {"bar": "missed, with an error in a change of 13% (15% among films), against a bar of 10% and 69% for predicting no change", "least_change_taken_as_resolved": "17%"}}, "failed": {"Tauc gap, between like materials": "an error in a change of 29%, against a bar of 9% and 24% for predicting no change"}}, "atoms_in_the_cell": {"Ga": 30, "Ge": 38, "Te": 32}, "density_g_per_cm3": 5.454, "youngs_modulus_gpa": null, "mean_coordination": 3.66, "mean_bond_length_angstrom": 2.597, "formation_energy_ev_per_atom": -0.054, "refractive_index": 4.559, "tauc_gap_ev": null, "bulk_modulus_gpa": null, "shear_modulus_gpa": null, "hse06_gap_between_levels_at_gamma_ev": 0.413, "failures": ["It gave no response to a field. As VASP had left it, its gap in r²SCAN is under 0.25 eV, which is too narrow for a finite field."], "structure_from_the_learned_potential": {"cubic_cell_side_angstrom": 13.981, "positions_angstrom": {"Ga": [[13.556, 2.482, 4.547], [3.302, 3.591, 8.793], [7.287, 10.746, 8.72], [2.119, 6.307, 0.791], [6.884, 13.789, 5.633], [12.879, 8.025, 12.388], [7.536, 0.303, 12.2], [5.866, 10.797, 12.982], [9.129, 13.128, 1.647], [10.315, 13.665, 9.45], [0.932, 10.451, 12.233], [0.874, 1.754, 12.812], [5.973, 6.101, 8.834], [11.249, 5.832, 4.004], [0.719, 8.241, 8.751], [11.601, 11.86, 5.691], [11.857, 2.129, 0.555], [11.892, 2.167, 6.274], [7.412, 6.707, 1.811], [7.887, 4.591, 12.32], [1.62, 9.302, 1.625], [10.628, 9.389, 2.965], [11.611, 9.467, 6.406], [13.74, 0.232, 9.852], [6.64, 10.576, 2.939], [7.081, 5.888, 4.108], [4.255, 12.361, 11.857], [0.501, 6.963, 4.065], [4.787, 5.014, 3.944], [3.132, 12.738, 1.94]], "Ge": [[3.509, 13.727, 7.936], [6.637, 9.53, 5.144], [6.468, 6.242, 13.55], [11.254, 5.635, 9.663], [3.459, 11.782, 9.537], [11.457, 11.413, 9.948], [13.453, 4.804, 3.716], [1.432, 10.428, 9.8], [6.731, 4.223, 10.246], [0.536, 4.593, 1.53], [8.824, 8.901, 9.106], [1.309, 8.161, 13.215], [1.365, 2.277, 1.2], [9.848, 5.882, 11.714], [3.116, 1.267, 2.625], [4.979, 10.007, 8.817], [6.709, 2.263, 6.636], [13.68, 11.955, 9.067], [1.885, 1.84, 7.792], [7.983, 7.008, 7.817], [12.426, 3.513, 9.996], [3.009, 7.223, 11.46], [9.699, 5.259, 7.789], [5.039, 7.95, 10.215], [4.989, 2.537, 10.353], [10.438, 7.973, 4.905], [8.884, 2.3, 12.512], [11.377, 6.383, 13.57], [12.66, 4.366, 13.971], [10.818, 1.754, 10.921], [5.562, 0.974, 8.567], [12.593, 7.679, 9.91], [11.156, 9.307, 8.793], [13.353, 2.047, 8.253], [10.521, 4.187, 5.738], [8.089, 7.602, 5.477], [2.14, 10.988, 5.744], [6.371, 8.391, 12.246]], "Te": [[2.163, 2.247, 4.982], [0.063, 12.775, 6.536], [9.865, 5.565, 1.639], [13.385, 0.921, 2.328], [13.065, 8.289, 2.097], [8.485, 3.031, 8.647], [8.328, 3.527, 4.482], [12.485, 0.401, 12.515], [3.078, 7.232, 3.142], [12.212, 10.692, 12.498], [7.528, 13.313, 9.663], [11.207, 11.985, 2.899], [1.946, 5.914, 9.37], [4.89, 4.586, 6.868], [6.867, 13.227, 2.939], [5.181, 2.856, 2.445], [4.458, 8.91, 6.466], [4.583, 10.477, 1.34], [2.098, 0.966, 10.659], [4.223, 13.041, 5.537], [9.351, 1.774, 1.13], [2.019, 12.6, 13.409], [5.033, 0.937, 12.59], [8.332, 12.046, 13.279], [4.001, 5.275, 13.103], [10.3, 0.055, 6.729], [0.179, 4.18, 11.872], [8.964, 8.435, 11.674], [8.398, 9.217, 1.456], [1.178, 11.489, 3.211], [0.266, 8.707, 6.138], [8.084, 11.37, 6.285]]}}, "structure_relaxed_by_dft": {"cubic_cell_side_angstrom": 13.959, "positions_angstrom": {"Ga": [[13.545, 2.411, 4.519], [3.375, 3.583, 8.704], [7.299, 10.69, 8.699], [2.126, 6.311, 0.777], [6.931, 13.793, 5.637], [12.839, 8.037, 12.398], [7.541, 0.284, 12.181], [5.869, 10.783, 12.933], [9.071, 13.067, 1.641], [10.359, 13.679, 9.446], [0.964, 10.437, 12.317], [0.872, 1.861, 12.725], [5.94, 6.086, 8.815], [11.255, 5.824, 3.956], [0.756, 8.231, 8.776], [11.562, 11.847, 5.712], [11.812, 2.146, 0.573], [11.84, 2.155, 6.238], [7.364, 6.655, 1.865], [7.841, 4.6, 12.301], [1.487, 9.307, 1.719], [10.579, 9.396, 3.029], [11.617, 9.451, 6.4], [13.724, 0.223, 9.841], [6.637, 10.525, 2.901], [7.046, 5.828, 4.168], [4.262, 12.376, 11.822], [0.577, 6.952, 4.142], [4.7, 5.061, 3.898], [3.187, 12.673, 1.94]], "Ge": [[3.477, 13.687, 7.882], [6.607, 9.488, 5.115], [6.424, 6.232, 13.553], [11.209, 5.656, 9.659], [3.451, 11.779, 9.522], [11.446, 11.396, 9.979], [13.492, 4.789, 3.774], [1.487, 10.378, 9.872], [6.739, 4.216, 10.21], [0.536, 4.622, 1.548], [8.822, 8.847, 9.103], [1.324, 8.072, 13.118], [1.401, 2.309, 1.173], [9.819, 5.861, 11.711], [3.173, 1.274, 2.54], [4.965, 9.986, 8.777], [6.663, 2.332, 6.646], [13.687, 11.9, 9.126], [1.874, 1.84, 7.836], [7.94, 6.979, 7.82], [12.407, 3.545, 9.991], [2.955, 7.134, 11.367], [9.688, 5.271, 7.769], [5.005, 7.929, 10.189], [5.043, 2.5, 10.271], [10.441, 7.923, 4.942], [8.855, 2.318, 12.482], [11.34, 6.392, 13.575], [12.614, 4.388, 0.021], [10.802, 1.813, 10.921], [5.575, 0.912, 8.506], [12.585, 7.677, 9.919], [11.148, 9.304, 8.8], [13.273, 2.036, 8.246], [10.472, 4.181, 5.686], [8.068, 7.574, 5.483], [2.175, 11.034, 5.803], [6.341, 8.363, 12.226]], "Te": [[2.21, 2.237, 4.887], [0.036, 12.757, 6.603], [9.82, 5.506, 1.655], [13.397, 0.91, 2.256], [13.013, 8.222, 2.185], [8.529, 3.027, 8.638], [8.255, 3.445, 4.482], [12.492, 0.418, 12.51], [3.119, 7.289, 3.084], [12.219, 10.704, 12.546], [7.538, 13.256, 9.648], [11.177, 11.985, 2.875], [1.884, 5.792, 9.287], [4.815, 4.711, 6.778], [6.815, 13.186, 2.923], [5.156, 2.927, 2.307], [4.425, 8.853, 6.454], [4.568, 10.403, 1.306], [2.109, 1.059, 10.585], [4.231, 13.017, 5.482], [9.311, 1.74, 1.131], [2.04, 12.612, 13.389], [5.043, 0.95, 12.547], [8.359, 11.982, 13.218], [3.971, 5.244, 13.066], [10.27, 0.059, 6.706], [0.151, 4.279, 11.866], [8.948, 8.43, 11.679], [8.415, 9.144, 1.451], [1.187, 11.548, 3.262], [0.298, 8.711, 6.153], [8.063, 11.324, 6.247]]}}, "structure_as_vasp_had_left_it": {"cubic_cell_side_angstrom": 13.982, "positions_angstrom": {"Ga": [[13.552, 2.411, 4.529], [3.37, 3.57, 8.723], [7.312, 10.709, 8.707], [2.128, 6.311, 0.779], [6.923, 13.816, 5.633], [12.862, 8.054, 12.422], [7.552, 0.287, 12.202], [5.877, 10.805, 12.95], [9.079, 13.09, 1.639], [10.372, 13.701, 9.469], [0.965, 10.458, 12.33], [0.877, 1.843, 12.756], [5.949, 6.096, 8.823], [11.271, 5.841, 3.958], [0.757, 8.244, 8.79], [11.575, 11.865, 5.726], [11.833, 2.149, 0.575], [11.853, 2.155, 6.249], [7.373, 6.675, 1.866], [7.856, 4.613, 12.321], [1.497, 9.305, 1.718], [10.595, 9.414, 3.04], [11.634, 9.469, 6.411], [13.749, 0.229, 9.858], [6.649, 10.542, 2.902], [7.064, 5.848, 4.166], [4.267, 12.396, 11.841], [0.573, 6.956, 4.143], [4.719, 5.07, 3.924], [3.197, 12.68, 1.944]], "Ge": [[3.482, 13.708, 7.894], [6.62, 9.51, 5.122], [6.435, 6.252, 13.573], [11.232, 5.665, 9.677], [3.453, 11.801, 9.537], [11.466, 11.417, 9.996], [13.509, 4.791, 3.776], [1.488, 10.396, 9.882], [6.753, 4.226, 10.226], [0.54, 4.619, 1.549], [8.836, 8.864, 9.117], [1.331, 8.09, 13.148], [1.408, 2.298, 1.187], [9.842, 5.872, 11.731], [3.179, 1.265, 2.568], [4.974, 10.009, 8.789], [6.687, 2.331, 6.66], [13.709, 11.927, 9.141], [1.869, 1.836, 7.833], [7.953, 6.991, 7.833], [12.433, 3.551, 10.011], [2.97, 7.161, 11.391], [9.708, 5.283, 7.783], [5.02, 7.947, 10.201], [5.056, 2.506, 10.289], [10.455, 7.94, 4.952], [8.87, 2.323, 12.499], [11.366, 6.402, 13.601], [12.638, 4.39, 0.014], [10.821, 1.818, 10.939], [5.581, 0.919, 8.516], [12.609, 7.69, 9.935], [11.168, 9.32, 8.816], [13.289, 2.041, 8.259], [10.491, 4.19, 5.696], [8.079, 7.59, 5.493], [2.162, 11.038, 5.803], [6.356, 8.382, 12.243]], "Te": [[2.205, 2.26, 4.91], [0.036, 12.779, 6.609], [9.834, 5.515, 1.653], [13.414, 0.902, 2.265], [13.032, 8.232, 2.189], [8.554, 3.03, 8.656], [8.27, 3.454, 4.486], [12.509, 0.41, 12.535], [3.122, 7.293, 3.095], [12.239, 10.726, 12.568], [7.546, 13.279, 9.663], [11.183, 12.01, 2.89], [1.906, 5.814, 9.305], [4.825, 4.697, 6.787], [6.814, 13.21, 2.913], [5.146, 2.943, 2.307], [4.432, 8.87, 6.464], [4.574, 10.402, 1.306], [2.118, 1.062, 10.604], [4.232, 13.03, 5.488], [9.324, 1.746, 1.133], [2.043, 12.633, 13.416], [5.049, 0.958, 12.565], [8.374, 12.0, 13.235], [3.981, 5.258, 13.082], [10.283, 0.057, 6.726], [0.167, 4.275, 11.885], [8.969, 8.449, 11.7], [8.436, 9.167, 1.448], [1.181, 11.551, 3.251], [0.295, 8.715, 6.161], [8.077, 11.355, 6.25]]}}, "notes_on_the_results": {"why_null": "Values of tauc_gap_ev that aren't known to be sound are left out. Values of youngs_modulus_gpa, bulk_modulus_gpa and shear_modulus_gpa that aren't known to be sound are left out."}, "run_times": ["melt and quench on a learned NEP in LAMMPS, and an anneal on PET-MAD-S 1.6, 6 runs (100 atoms): 1,274 to 1,743 s each on 4 vCPUs (AMD EPYC).", "r²SCAN+rVV10 relaxation in our DFT code, 6 runs (100 atoms): 51 to 198 s each on 8 vCPUs (AMD EPYC, Intel Xeon).", "r²SCAN optical spectrum and HSE06 levels in our DFT code, 6 runs (100 atoms): 96 to 145 s each on 16 vCPUs (AMD EPYC)."]}